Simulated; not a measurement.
{"step": "SiH3F* → SiH2F* + H*", "face": "tetragonal WSi₂(112)", "about": "Part of a network of reactions for the thermal atomic layer deposition of WSi2 on itself. The slab was cut from the crystal at rev-vdW-DF2's lattice (a = 3.226, c = 7.858 Å), and is 8.4 Å thick, with its lowest 57% of atoms held and Si outermost. In rev-vdW-DF2 it had the lowest surface energy of 19 endings of 9 low-index faces that aren't polar, each in its smallest cell, at chemical potentials midway between those of the film's equilibria with its two neighbouring solids. In rev-vdW-DF2's tests of this slab with Cl, CO and an adatom, a finer k-mesh than the energies' moved an energy of adsorption by up to 0.005 eV (0.3%), a wider cell (where the site was the same) by 0.04 eV (2.4%), and more held layers by 0.09 eV (5.5%), where the percentages are of those energies' mean size. Its outer atoms shift off their symmetric places, in patterns that lie within 0.02 eV a cell of one another. The film is taken to be this form of the crystal, though it may grow in another, or be amorphous.", "method": "Plane-wave PAW DFT in our DFT code. rev-vdW-DF2 made the structures and vibrations, from starts that learned potentials proposed, and r²SCAN+rVV10, optB88-vdW and RPBE are single points on those structures. optB88-vdW is close kin to rev-vdW-DF2, so their agreement shows little, and RPBE has no dispersion, so it binds large fragments too weakly. A star marks what is adsorbed. Each fragment is alone in its cell on a clean face, where a film that grows is crowded and rough. Energies are electronic, with no zero-point energy unless they say so. The slab is W24Si60, with its lowest 48 atoms held, in a cell of 1.24 nm² by 25 Å, with a dipole correction. Its k-mesh is 2×2 shifted for structures and 3×3 for energies, which are extrapolated from a Gaussian smearing of 0.2 eV. Each energy had a search for lower electronic states. rev-vdW-DF2's also tested for a magnet, and the other methods have spin only where it found one. Wavenumbers are with the slab held still, so by the reduced mass the stretch of a bond to one of its atoms is too low, by up to about half where that atom is much the lighter. Reactants and products are each at their lowest found, and apart, from runs that aren't among those timed here. For a metal complex that any cycle doses, a whole silane, H2, O2, O3 and N2O, that is only among the forms in which it lands from the gas. Free molecules and solids were relaxed in rev-vdW-DF2 too, in cells and meshes of their own, and each method has one cutoff for them and the slab. Atoms count as bonded within 1.22 times the sum of their covalent radii plus 0.1 Å, and hollows of different stacking aren't told apart.", "search": "The learned potential PET-MAD began 18 scans and 40 guesses with the bonds half made, and refined the lowest, which it also tried at 24 other places. Another learned potential climbed from 32 copies of the lowest tops. DFT tried 4 of the lowest paths, and a lower one may exist. Moves between sites and conformers are taken to be faster than the step. One calculator jumped between all these structures, which is the likely cause of any warning on its trajectory's energy.", "known_errors": ["Against 15 barriers of small molecules on Ru, Rh, Ir and NiAl, derived from measurements (three are those of functionals that match molecular beams, one of them RPBE), the mean absolute error was 0.41 eV (46% of the mean size) in rev-vdW-DF2, 0.50 (55%) in r²SCAN+rVV10, 0.35 (39%) in optB88-vdW and 0.16 (18%) in RPBE. On average rev-vdW-DF2 put the 7 from the gas 0.56 eV (77%) too low, the 5 splittings on the surface 0.29 eV (31%) too low and the 3 recombinations 0.28 eV (22%) too high. In rev-vdW-DF2, 29 differences between them of over 0.2 eV (0.87 on average) were 58% off, and 86% had the right sign. So rev-vdW-DF2 missed our pass mark (0.2 eV and 25%, with differences under 50% off and 85% right in sign). RPBE met it. Trends between faces are barely tested. No measured case had a halogen, a precursor or a large ligand, or was on Mo or a silicide.", "A random 162 steps were searched again on PET-MAD alone, about three times as hard and from another seed. In rev-vdW-DF2 its top was over 0.1 eV lower (about 14% of a typical barrier) in 24, and that much higher in 11. Only 10 of the lower ones were converged saddles that lead to the products, and those were at most 0.5 eV lower.", "As a test of the program alone, VASP made r²SCAN+rVV10 single points on the same structures for 1099 steps of smaller fragments without spin. Its barriers differed from our DFT code's by a mean 0.004 eV (0.6% of their mean size), and by at most 0.03."], "outcome": "The top is a saddle that was converged on DFT's forces, with a negative curvature along its mode. DFT relaxations from its two sides gave the structures before and after it. Those could stop at 0.05 eV/Å, so either may be a shelf and no true minimum.", "top_above_the_reactants_eV": {"rev-vdW-DF2": 0.26, "r²SCAN+rVV10": 0.26, "optB88-vdW": 0.35, "RPBE": 0.36, "range": "0.10 eV, 33% of their mean size (0.09 eV without RPBE)"}, "top_above_the_free_molecule_eV": {"rev-vdW-DF2": -0.02, "r²SCAN+rVV10": -0.04, "optB88-vdW": 0.03, "RPBE": 0.45, "range": "0.49 eV, 363% of their mean size (0.07 eV without RPBE)", "signs": "differ, but only by RPBE's"}, "reaction_energy_eV": {"rev-vdW-DF2": -1.11, "r²SCAN+rVV10": -1.29, "optB88-vdW": -1.1, "RPBE": -1.15, "range": "0.19 eV, 16% of their mean size (0.19 eV without RPBE)", "signs": "agree"}, "rates": {"about": "By transition-state theory, at kT/h over the highest in free energy of the top and the two sides, with no tunnelling, diffusion or count of equivalent paths. Where two fragments meet, a constant is per site, and is to be multiplied by both coverages. The adsorbate's atoms vibrate harmonically on a rigid slab, with imaginary modes and those under 50 cm⁻¹ raised to that, which understates the entropy of what is loosely bound.", "°C": [200, 300, 400], "forward": {"rev-vdW-DF2_zero_point_change_to_the_top_eV": -0.07, "rev-vdW-DF2_prefactor_over_the_top_at_300_°C_per_s": "2.2e+11", "log10_rate_constant_per_s": {"rev-vdW-DF2": [9.3, 9.6, 9.9], "r²SCAN+rVV10": [9.4, 9.7, 9.9], "optB88-vdW": [8.4, 8.9, 9.3], "RPBE": [8.3, 8.8, 9.2], "range": [1.1, 0.9, 0.7], "range_without_RPBE": [1.0, 0.8, 0.6]}}, "backward": {"rev-vdW-DF2_zero_point_change_to_the_top_eV": -0.06, "rev-vdW-DF2_prefactor_over_the_top_at_300_°C_per_s": "2.5e+12", "log10_rate_constant_per_s": {"rev-vdW-DF2": [-1.7, 0.8, 2.5], "r²SCAN+rVV10": [-3.5, -0.7, 1.2], "optB88-vdW": [-2.4, 0.2, 2.0], "RPBE": [-3.1, -0.4, 1.5], "range": [1.8, 1.5, 1.3], "range_without_RPBE": [1.8, 1.5, 1.3]}}, "from_the_gas": {"about": "Of an ideal gas that is trapped at every collision, and then either leaves or takes this step, on 15 sites a nm².", "collisions_per_site_and_s_at_10_Pa": [11000.0, 10000.0, 9600.0], "log10_chance_per_collision": {"rev-vdW-DF2": [-3.0, -2.9, -2.9], "r²SCAN+rVV10": [-2.7, -2.7, -2.7], "optB88-vdW": [-3.4, -3.3, -3.2], "RPBE": [-7.9, -7.0, -6.4], "range": [5.2, 4.3, 3.7], "range_without_RPBE": [0.7, 0.6, 0.5]}}}, "in_rev-vdW-DF2": {"apart": {"SiH3F*": "no bond to the slab", "SiH2F*": "Si to 1 Si", "H*": "H to 1 Si"}, "along_the_path": {"before": {"eV_against_the_top_on_the_structures_mesh": -0.28, "parting_Si2–H4_Å": 1.49, "bonded": "no bond to the slab"}, "top": {"eV_against_the_top_on_the_structures_mesh": 0.0, "parting_Si2–H4_Å": 1.65, "bonded": "Si to 1 Si; H to 1 Si"}, "after": {"eV_against_the_top_on_the_structures_mesh": -0.55, "parting_Si2–H4_Å": 2.86, "bonded": "Si to 2 Si; H to 1 Si"}}, "at_the_top": {"bonds_to_the_slab_Å": {"Si2–Si(s)": [2.71], "H4–Si(s)": [1.73]}, "own_bonds_Å": {"F1–Si2": 1.63, "Si2–H3": 1.5, "Si2–H4": 1.65, "Si2–H5": 1.52}, "bader_charge_e": -0.26, "bader_charges_e": {"F1": -0.85, "Si2": 2.47, "H3": -0.63, "H4": -0.63, "H5": -0.62}, "work_function_eV": {"clean": 4.63, "with_it": 4.87}, "largest_move_of_a_slab_atom_Å": 0.34, "wavenumbers_cm-1": "100i 46 59 144 197 335 629 730 766 788 825 970 1335 1841 2117", "structure_Å": "F1 0.00 0.00 3.58; Si2 -0.22 -0.71 2.13; H3 -1.29 -1.74 2.34; H4 -0.93 0.66 1.55; H5 1.17 -1.26 1.86; Si(s) -0.57 -1.32 -0.48; Si(s) -1.37 1.30 0.00"}}, "notes": ["SiH3F* is taken as it lands from the gas, with no full bond from its Si to the slab. A form with one may be much lower, and may be the one in which it lands on another face."], "run_times": ["a search for a fragment's poses with the learned potential PET-MAD (89 atoms): 319 s on 16 vCPUs (AMD EPYC).", "a search for a step's saddles with the learned potential PET-MAD (89 atoms): 1,235 s on 16 vCPUs (AMD EPYC).", "rev-vdW-DF2 search for a saddle and its ends in our DFT code, with the learned potential PET-MAD choosing the steps, 2 runs (89 atoms): 548 to 1,758 s each on 16 vCPUs (AMD EPYC).", "rev-vdW-DF2 relaxation of a slab in our DFT code (84 atoms): 26 s on 16 vCPUs (AMD EPYC).", "rev-vdW-DF2 single point on a slab in our DFT code, with a search for lower electronic states, 3 runs (84 to 89 atoms): 16 to 285 s each on 16 vCPUs (AMD EPYC).", "r²SCAN+rVV10 single point on a slab in our DFT code, with a search for lower electronic states, 2 runs (84 to 89 atoms): 82 to 150 s each on 16 vCPUs (AMD EPYC).", "optB88-vdW single point on a slab in our DFT code, with a search for lower electronic states, 2 runs (84 to 89 atoms): 29 to 53 s each on 16 vCPUs (AMD EPYC).", "RPBE single point on a slab in our DFT code, with a search for lower electronic states, 2 runs (84 to 89 atoms): 19 to 48 s each on 16 vCPUs (AMD EPYC).", "searches for saddles and their ends with a learned potential, and not DFT (89 atoms): 23 s on one shared H100.", "rev-vdW-DF2 force constants of an adsorbate by finite differences in our DFT code (89 atoms): 605 s on 16 vCPUs (AMD EPYC)."]}